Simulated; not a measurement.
{"material": "Ta₂B on SiGe(001)", "family": "metallic compounds on silicon and germanium", "design": {"semiconductor": "SiGe", "face": "(001)", "contact": "Ta2B"}, "name": "Ta₂B on SiGe(001)", "semiconductor": "SiGe", "semiconductor_face": "(001)", "contact": "Ta2B", "contact_structure": "relaxed from COD 1511330", "contact_space_group": "I4/mcm", "spin": "none, so any magnetic order is left out", "terminating_element": null, "segregated_element": null, "method": "Periodic cells of alternating semiconductor and contact, each with two interfaces and its own orientation of the contact, which takes the strain. The learned potential PET-MAD chose each cell's endings and arrangement. Our DFT code then relaxed all but the semiconductor's middle in r²SCAN (PAW, 480 eV). A barrier joins r²SCAN's Fermi level to the bulk's HSE06 band edges through the electrostatic potential in that middle, with spin–orbit coupling in the valence edge. It and the interface energy are means of the cell's two interfaces. The interface energy is against the bulk semiconductor and the strained contact, whose strain energy is the learned potential's, at the chemical potentials given, which are in the middle of any range that is left free, and against the pure element for any added atoms. That with no reservoir has each cell at the potentials that favour it least, of those that the two crystals allow. A relaxation has settled once its forces are under 0.12 eV/Å and the next step promises under 0.03 eV, or once they are under 0.35 eV/Å and two steps have gained under 0.03 eV.", "check_against_measurements": {"summary": "This method failed its comparison with measurements on such contacts. Against published barriers of 12 compound contacts on Si and Ge, half of them sputtered nitrides and most with one reading, it was 0.30 eV off (root mean square). The difference between two contacts was 0.36 eV off, which is worse than the 0.26 eV of predicting none, and had the right sign in only 7 of 18 pairs that differ by 0.2 eV or more. Three of the nitrides, including the worst miss, had an amorphous layer at the interface, which the calculation lacks, but it fails without them too. SiGe and interface energies are unchecked. So these values are this method's, and aren't known to be a real contact's.", "properties": {}}, "notes": ["every interface is clean and at 0 K; the search lets the outer 3 to 4 Å of each crystal mix, which for a reactive metal can take up most or all of the contact, as that may be only 11 Å thick", "the search is short and can miss the lowest arrangement, and the barriers have no image lowering or band bending", "the k-mesh is shifted to leave out the zone's centre, so states at a band's very edge aren't sampled; a negative barrier means that the Fermi level lies in the band, and its size is rough", "VASP supplied the band edges' small steps from the k-mesh to the true extrema, and the spin–orbit shift", "SiGe is an ordered crystal, which stands for the alloy with equal parts"], "caution": "Some of these results are doubtful; see the notes after them.", "electron_barrier_eV": 0.54, "hole_barrier_eV": 0.49, "hse06_band_gap_eV": 1.03, "interface_energy_J_per_m2": 0.84, "interface_energy_with_no_reservoir_J_per_m2": 1.2, "values_are": "means over the cells", "cells_without_a_result": 0, "barrier_standard_error_eV": 0.14, "barrier_standard_error_is": "from the 0.14 eV by which such a contact's cells usually scatter", "chemical_potentials_against_the_elements_eV": {"Si": 0.01, "Ge": 0.01, "Ta": -0.44, "B": -0.89}, "cells": [{"contact_face": "(101)", "contact_strains_percent": [3.7, 1.6], "area_angstrom2": 92.2, "formula": "B28Ge49Si54Ta65", "electron_barrier_eV": 0.54, "hole_barrier_eV": 0.49, "interface_energy_J_per_m2": 0.84, "rough_electron_barriers_at_the_semiconductors_upper_and_lower_faces_from_the_field_in_its_middle_eV": [0.42, 0.66], "depth_of_the_deepest_atom_whose_bonding_differs_from_the_bulks_angstrom": 4.2, "k_mesh": [4, 2, 1], "largest_force_eV_per_angstrom": 0.232, "relaxation_settled": true, "thickest_mixed_layer_angstrom": 2.0, "contact_atoms": 93, "contact_atoms_over_3.6_angstrom_from_the_semiconductors": 53, "structure_from_the_learned_potential": {"lattice_angstrom": [[7.841, 0.0, 0.0], [0.0, 11.762, 0.0], [-3.219, 2.302, 37.731]], "species": ["Ta", "Ta", "Ta", "Ta", "B", "B", "B", "B", "Ta", "Ta", "Ta", "Ta", "B", "Ta", "B", "Ta", "Ta", "Ta", "Si", "Ge", "Ta", "Ta", "Ta", "Ta", "Si", "Si", "Si", "Si", "Si", "Ge", "Ge", "Ge", "Ge", "Ge", "Ge", "Si", "Si", "Si", "Si", "Si", "Si", "Ge", "Ge", "Ge", "Ge", "Ge", "Ge", "Si", "Si", "Si", "Si", "Si", "Si", "Ge", "Ge", "Ge", "Ge", "Ge", "Ge", "Si", "Si", "Si", "Si", "Si", "Si", "Ge", "Ge", "Ge", "Ge", "Ge", "Ge", "Si", "Si", "Si", "Si", "Si", "Si", "Ge", "Ge", "Ge", "Ge", "Ge", "Ge", "Si", "Si", "Si", "Si", "Si", "Si", "Ge", "Ge", "Ge", "Ge", "Ge", "Ge", "Si", "Si", "Si", "Si", "Si", "Si", "Ge", "Ge", "Ge", "Ge", "Ge", "Ge", "Si", "Si", "Si", "Si", "Si", "Si", "Ge", "Ge", "Ge", "Ge", "Ge", "Ge", "Ta", "Si", "Si", "Si", "Si", "Ta", "Ta", "Ta", "Si", "Ta", "Si", "Ta", "B", "Ta", "Ta", "Ta", "B", "Ta", "Ta", "Ta", "Ta", "B", "B", "B", "B", "Ta", "Ta", "Ta", "Ta", "Ta", "Ta", "Ta", "Ta", "B", "B", "B", "B", "Ta", "Ta", "Ta", "Ta", "Ta", "Ta", "Ta", "Ta", "B", "B", "B", "B", "Ta", "Ta", "Ta", "Ta", "Ta", "Ta", "Ta", "Ta", "B", "B", "B", "B", "Ta", "Ta", "Ta", "Ta", "Ta", "Ta", "Ta", "Ta", "B", "B", "B", "B", "Ta", "Ta", "Ta", "Ta"], "cartesian_positions_angstrom": [[7.3, 10.556, -15.442], [3.394, 1.724, -15.384], [3.397, 7.613, -15.369], [7.291, 4.716, -15.338], [1.089, 2.834, -14.886], [1.158, 8.693, -14.884], [5.124, 11.64, -14.87], [5.117, 5.777, -14.812], [6.52, 1.925, -14.829], [2.643, 10.749, -14.809], [6.54, 7.787, -14.786], [2.656, 4.867, -14.768], [6.455, 11.647, -13.582], [0.889, 0.758, -13.418], [6.357, 5.774, -13.419], [0.938, 6.655, -13.344], [5.018, 3.849, -13.314], [4.982, 9.743, -13.28], [2.499, 8.676, -13.15], [2.527, 2.734, -13.043], [0.155, 9.757, -12.89], [4.257, 0.761, -12.78], [4.245, 6.787, -12.758], [0.166, 3.899, -12.708], [6.542, 1.832, -12.258], [6.625, 7.626, -12.115], [2.603, 4.93, -12.052], [2.463, 10.846, -12.086], [6.347, 11.326, -11.501], [3.98, 9.035, -10.625], [7.823, 5.705, -10.572], [4.053, 2.069, -10.508], [0.089, 2.615, -10.328], [7.74, 9.525, -10.323], [3.874, 6.269, -10.204], [2.009, 9.716, -9.155], [2.081, 2.041, -9.103], [5.91, 5.851, -9.024], [5.937, 2.074, -9.026], [5.76, 9.688, -9.023], [1.85, 5.933, -8.991], [2.017, 11.757, -7.771], [5.89, 0.002, -7.714], [1.976, 3.944, -7.629], [1.908, 7.873, -7.591], [5.865, 7.791, -7.581], [5.886, 3.946, -7.568], [3.937, 0.007, -6.284], [3.914, 3.932, -6.222], [3.889, 7.828, -6.23], [0.035, -0.015, -6.314], [0.021, 3.924, -6.227], [-0.026, 7.85, -6.207], [3.921, 1.96, -4.852], [3.921, 5.881, -4.852], [3.921, 9.802, -4.852], [0.0, 1.96, -4.852], [0.0, 5.881, -4.852], [0.0, 9.802, -4.852], [5.881, 9.802, -3.465], [5.881, 1.96, -3.465], [5.881, 5.881, -3.465], [1.96, 9.802, -3.465], [1.96, 1.96, -3.465], [1.96, 5.881, -3.465], [5.881, 0.0, -2.079], [5.881, 3.921, -2.079], [5.881, 7.841, -2.079], [1.96, 0.0, -2.079], [1.96, 3.921, -2.079], [1.96, 7.841, -2.079], [0.0, 7.841, -0.693], [0.0, 0.0, -0.693], [0.0, 3.921, -0.693], [3.921, 7.841, -0.693], [3.921, 0.0, -0.693], [3.921, 3.921, -0.693], [0.0, 9.802, 0.693], [0.0, 1.96, 0.693], [0.0, 5.881, 0.693], [3.921, 9.802, 0.693], [3.921, 1.96, 0.693], [3.921, 5.881, 0.693], [1.96, 5.881, 2.079], [1.96, 9.802, 2.079], [1.96, 1.96, 2.079], [5.881, 5.881, 2.079], [5.881, 9.802, 2.079], [5.881, 1.96, 2.079], [1.96, 7.841, 3.465], [1.96, 0.0, 3.465], [1.96, 3.921, 3.465], [5.881, 7.841, 3.465], [5.881, 0.0, 3.465], [5.881, 3.921, 3.465], [3.921, 3.921, 4.852], [3.921, 7.841, 4.852], [3.921, 0.0, 4.852], [7.841, 3.921, 4.852], [7.841, 7.841, 4.852], [7.841, 0.0, 4.852], [3.926, 5.882, 6.191], [3.971, 9.789, 6.304], [3.887, 1.959, 6.22], [7.864, 5.884, 6.241], [7.798, 9.812, 6.305], [7.823, 1.953, 6.203], [5.858, 1.92, 7.562], [1.966, 9.803, 7.632], [5.864, 5.872, 7.588], [2.006, 5.834, 7.618], [1.919, 1.958, 7.593], [5.883, 9.76, 7.882], [5.993, 3.891, 8.867], [1.845, 7.848, 8.998], [2.056, 11.762, 8.972], [1.766, 3.822, 9.102], [5.704, 0.131, 9.166], [5.958, 7.649, 9.256], [3.837, 5.797, 9.55], [3.754, 8.773, 10.45], [7.797, 0.026, 10.432], [3.76, 3.271, 10.596], [7.6, 6.235, 10.654], [6.07, 9.926, 11.236], [2.187, 1.265, 11.257], [6.011, 4.263, 11.369], [3.661, 10.94, 11.558], [2.068, 7.06, 11.426], [7.616, 2.244, 11.55], [1.387, 4.241, 11.726], [3.76, 5.148, 11.889], [5.197, 1.19, 11.772], [5.247, 7.06, 11.866], [1.239, 9.887, 11.88], [7.704, 7.995, 11.972], [7.545, 0.129, 13.183], [3.595, 8.923, 13.239], [3.624, 3.101, 13.248], [7.525, 6.006, 13.308], [5.111, 10.967, 13.279], [1.183, 2.18, 13.308], [1.103, 8.015, 13.382], [5.019, 5.119, 13.336], [2.843, 0.298, 13.818], [6.753, 9.109, 13.813], [6.778, 3.237, 13.86], [2.867, 6.156, 13.891], [1.415, 4.076, 14.977], [5.342, 7.023, 15.006], [1.419, 9.948, 14.964], [5.347, 1.119, 14.935], [3.168, 8.058, 15.543], [7.094, 10.998, 15.505], [3.185, 2.172, 15.516], [7.091, 5.111, 15.558], [0.672, 7.124, 15.653], [4.592, 10.066, 15.598], [0.681, 1.242, 15.58], [4.611, 4.188, 15.619], [2.972, 6.04, 16.912], [6.882, 8.984, 16.896], [2.969, 0.158, 16.874], [6.896, 3.092, 16.89], [4.4, 8.053, 16.998], [0.482, 10.988, 16.97], [4.411, 2.157, 16.971], [0.483, 5.095, 17.005], [2.22, 9.098, 17.519], [6.146, 0.271, 17.497], [2.23, 3.208, 17.51], [6.144, 6.153, 17.538], [0.784, 7.009, 18.689], [4.705, 9.949, 18.672], [0.785, 1.124, 18.658], [4.702, 4.068, 18.676], [2.521, 10.989, 19.196], [6.447, 2.171, 19.194], [2.517, 5.121, 19.208], [6.443, 8.055, 19.218], [7.877, 10.061, 19.298], [3.961, 1.235, 19.28], [7.873, 4.183, 19.305], [3.959, 7.126, 19.313], [2.323, 8.973, 20.591], [6.256, 0.148, 20.567], [2.318, 3.089, 20.556], [6.247, 6.037, 20.605], [3.747, 10.978, 20.64], [-0.164, 2.16, 20.646], [3.745, 5.109, 20.649], [-0.166, 8.048, 20.671], [1.584, 0.252, 21.213], [5.521, 3.211, 21.21], [1.581, 6.151, 21.244], [5.513, 9.091, 21.23]]}, "structure_relaxed_in_r2scan": {"lattice_angstrom": [[7.841, 0.0, 0.0], [0.0, 11.762, 0.0], [-3.38, 2.212, 37.743]], "species": ["Ta", "Ta", "Ta", "Ta", "B", "B", "B", "B", "Ta", "Ta", "Ta", "Ta", "B", "Ta", "B", "Ta", "Ta", "Ta", "Si", "Ge", "Ta", "Ta", "Ta", "Ta", "Si", "Si", "Si", "Si", "Si", "Ge", "Ge", "Ge", "Ge", "Ge", "Ge", "Si", "Si", "Si", "Si", "Si", "Si", "Ge", "Ge", "Ge", "Ge", "Ge", "Ge", "Si", "Si", "Si", "Si", "Si", "Si", "Ge", "Ge", "Ge", "Ge", "Ge", "Ge", "Si", "Si", "Si", "Si", "Si", "Si", "Ge", "Ge", "Ge", "Ge", "Ge", "Ge", "Si", "Si", "Si", "Si", "Si", "Si", "Ge", "Ge", "Ge", "Ge", "Ge", "Ge", "Si", "Si", "Si", "Si", "Si", "Si", "Ge", "Ge", "Ge", "Ge", "Ge", "Ge", "Si", "Si", "Si", "Si", "Si", "Si", "Ge", "Ge", "Ge", "Ge", "Ge", "Ge", "Si", "Si", "Si", "Si", "Si", "Si", "Ge", "Ge", "Ge", "Ge", "Ge", "Ge", "Ta", "Si", "Si", "Si", "Si", "Ta", "Ta", "Ta", "Si", "Ta", "Si", "Ta", "B", "Ta", "Ta", "Ta", "B", "Ta", "Ta", "Ta", "Ta", "B", "B", "B", "B", "Ta", "Ta", "Ta", "Ta", "Ta", "Ta", "Ta", "Ta", "B", "B", "B", "B", "Ta", "Ta", "Ta", "Ta", "Ta", "Ta", "Ta", "Ta", "B", "B", "B", "B", "Ta", "Ta", "Ta", "Ta", "Ta", "Ta", "Ta", "Ta", "B", "B", "B", "B", "Ta", "Ta", "Ta", "Ta", "Ta", "Ta", "Ta", "Ta", "B", "B", "B", "B", "Ta", "Ta", "Ta", "Ta"], "cartesian_positions_angstrom": [[7.378, 10.65, -15.446], [3.486, 1.813, -15.393], [3.5, 7.681, -15.368], [7.374, 4.805, -15.347], [1.172, 2.925, -14.911], [1.225, 8.768, -14.916], [5.209, 11.698, -14.903], [5.218, 5.848, -14.839], [6.597, 1.977, -14.831], [2.719, 10.838, -14.817], [6.617, 7.846, -14.767], [2.724, 4.939, -14.795], [6.532, 11.71, -13.604], [0.971, 0.85, -13.428], [6.46, 5.841, -13.419], [1.007, 6.736, -13.374], [5.12, 3.931, -13.384], [5.06, 9.811, -13.311], [2.567, 8.737, -13.169], [2.632, 2.812, -12.992], [0.249, 9.859, -12.909], [4.347, 0.859, -12.807], [4.353, 6.856, -12.777], [0.239, 3.962, -12.72], [6.602, 1.939, -12.267], [6.714, 7.731, -12.079], [2.649, 5.054, -12.12], [2.549, 10.906, -12.122], [6.435, 11.425, -11.542], [3.917, 9.134, -10.618], [7.788, 5.815, -10.636], [4.016, 1.754, -10.404], [0.08, 2.68, -10.324], [7.712, 9.591, -10.339], [3.861, 6.247, -10.239], [1.971, 9.662, -9.101], [2.03, 1.986, -9.076], [5.907, 5.841, -9.05], [5.944, 2.058, -9.006], [5.742, 9.713, -9.023], [1.824, 5.941, -9.028], [1.978, 11.718, -7.736], [5.879, -0.006, -7.691], [1.965, 3.944, -7.655], [1.904, 7.829, -7.563], [5.86, 7.791, -7.608], [5.874, 3.95, -7.572], [3.922, 0.007, -6.277], [3.902, 3.936, -6.227], [3.899, 7.82, -6.228], [0.013, -0.024, -6.289], [0.017, 3.923, -6.234], [-0.042, 7.844, -6.204], [3.921, 1.96, -4.852], [3.921, 5.881, -4.852], [3.921, 9.802, -4.852], [0.0, 1.96, -4.852], [0.0, 5.881, -4.852], [0.0, 9.802, -4.852], [5.881, 9.802, -3.465], [5.881, 1.96, -3.465], [5.881, 5.881, -3.465], [1.96, 9.802, -3.465], [1.96, 1.96, -3.465], [1.96, 5.881, -3.465], [5.881, 0.0, -2.079], [5.881, 3.921, -2.079], [5.881, 7.841, -2.079], [1.96, 0.0, -2.079], [1.96, 3.921, -2.079], [1.96, 7.841, -2.079], [0.0, 7.841, -0.693], [0.0, 0.0, -0.693], [0.0, 3.921, -0.693], [3.921, 7.841, -0.693], [3.921, 0.0, -0.693], [3.921, 3.921, -0.693], [0.0, 9.802, 0.693], [0.0, 1.96, 0.693], [0.0, 5.881, 0.693], [3.921, 9.802, 0.693], [3.921, 1.96, 0.693], [3.921, 5.881, 0.693], [1.96, 5.881, 2.079], [1.96, 9.802, 2.079], [1.96, 1.96, 2.079], [5.881, 5.881, 2.079], [5.881, 9.802, 2.079], [5.881, 1.96, 2.079], [1.96, 7.841, 3.465], [1.96, 0.0, 3.465], [1.96, 3.921, 3.465], [5.881, 7.841, 3.465], [5.881, 0.0, 3.465], [5.881, 3.921, 3.465], [3.921, 3.921, 4.852], [3.921, 7.841, 4.852], [3.921, 0.0, 4.852], [7.841, 3.921, 4.852], [7.841, 7.841, 4.852], [7.841, 0.0, 4.852], [3.937, 5.881, 6.185], [3.96, 9.789, 6.318], [3.89, 1.96, 6.22], [7.888, 5.89, 6.234], [7.788, 9.802, 6.303], [7.787, 1.964, 6.197], [5.845, 1.943, 7.605], [1.944, 9.827, 7.642], [5.895, 5.869, 7.561], [2.032, 5.836, 7.617], [1.896, 1.956, 7.548], [5.887, 9.752, 7.882], [5.992, 3.943, 8.892], [1.934, 7.897, 9.045], [2.056, 11.816, 8.964], [1.827, 3.715, 9.187], [5.75, 0.098, 9.186], [5.943, 7.582, 9.291], [3.771, 5.729, 9.578], [3.753, 8.755, 10.54], [7.81, -0.003, 10.501], [3.768, 3.196, 10.607], [7.59, 6.207, 10.652], [6.041, 9.915, 11.248], [2.183, 1.221, 11.293], [5.991, 4.211, 11.401], [3.634, 10.916, 11.593], [2.064, 7.021, 11.463], [7.608, 2.213, 11.572], [1.378, 4.197, 11.777], [3.732, 5.14, 11.902], [5.209, 1.143, 11.786], [5.228, 7.031, 11.892], [1.239, 9.861, 11.915], [7.681, 7.992, 11.978], [7.553, 0.1, 13.222], [3.602, 8.905, 13.298], [3.636, 3.084, 13.266], [7.531, 6.018, 13.312], [5.096, 10.93, 13.318], [1.176, 2.159, 13.354], [1.102, 8.002, 13.419], [5.025, 5.105, 13.376], [2.845, 0.263, 13.862], [6.759, 9.075, 13.834], [6.774, 3.21, 13.881], [2.868, 6.119, 13.914], [1.392, 4.068, 15.011], [5.313, 7.016, 15.034], [1.39, 9.937, 15.001], [5.324, 1.115, 14.963], [3.114, 8.048, 15.54], [7.038, 10.978, 15.501], [3.128, 2.154, 15.508], [7.031, 5.103, 15.534], [0.642, 7.096, 15.687], [4.572, 10.037, 15.657], [0.645, 1.207, 15.634], [4.575, 4.158, 15.644], [2.957, 6.025, 16.91], [6.876, 8.972, 16.908], [2.956, 0.15, 16.888], [6.878, 3.084, 16.893], [4.406, 8.029, 17.044], [0.488, 10.964, 17.02], [4.417, 2.137, 17.011], [0.484, 5.076, 17.036], [2.206, 9.054, 17.538], [6.124, 0.232, 17.509], [2.204, 3.166, 17.522], [6.119, 6.11, 17.539], [0.719, 7.012, 18.698], [4.644, 9.961, 18.691], [0.729, 1.129, 18.679], [4.644, 4.077, 18.686], [2.443, 10.983, 19.19], [6.37, 2.165, 19.181], [2.438, 5.112, 19.195], [6.362, 8.052, 19.2], [7.813, 10.042, 19.317], [3.895, 1.218, 19.297], [7.811, 4.158, 19.318], [3.887, 7.107, 19.322], [2.289, 8.975, 20.584], [6.206, 0.141, 20.549], [2.276, 3.089, 20.552], [6.198, 6.041, 20.57], [3.722, 10.96, 20.689], [-0.193, 2.15, 20.684], [3.728, 5.106, 20.692], [-0.197, 8.033, 20.707], [1.521, 0.234, 21.213], [5.461, 3.193, 21.202], [1.523, 6.135, 21.24], [5.456, 9.068, 21.22]]}}], "notes_on_the_results": {"notes": ["in its cell the two crystals have mixed, so the interface isn't abrupt: the barrier there is that of the mixed layer found, and not of the contact's own crystal and face, and the interface energy includes the heat of that reaction, as far as this thin cell and short search let it go", "the search could add or remove atoms at the chemical potentials given, as if from a reservoir, and the interface energy includes what that gained; had the two crystals been their only source, with pure elements left over, the same cells would give 1.20 J/m², or less if those elements reacted in turn"]}, "run_times": ["structure search with the learned potential PET-MAD, 5 runs (96 to 200 atoms): 577 to 1,326 s each on 16 vCPUs (AMD EPYC).", "r²SCAN relaxation in our DFT code (196 atoms): 588 s on 16 vCPUs (Intel Xeon).", "r²SCAN single point in our DFT code (196 atoms): 946 s on 16 vCPUs (AMD EPYC)."]}